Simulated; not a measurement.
{"formula": "LaMg9Pd2", "space_group": "I4_1/amd", "property": "plasma frequency and Fermi velocity", "method": {"name": "r²SCAN", "program": "The DFT code and BoltzTraP2 26.3.1", "known_error": "In our tests on 28 metals, its plasma frequencies missed the measured ones by 13% in the median and were mostly too high, most of all in the magnets Fe and FeSn, at 1.7 and 2.6 times the measured."}, "notes": ["BoltzTraP2 interpolated the bands from 1881 irreducible k-points. The sums over the Fermi surface are at 300 K, without spin–orbit coupling. The plasma frequency is Drude's, unscreened. All electrons are taken to have one mean free path λ, which isn't calculated. Correlations that make electrons heavier are left out."], "values": {"plasma_frequency_eV": 2.85, "rms_fermi_velocity_1e5_m_per_s": 3.23, "resistivity_times_mean_free_path_1e-16_ohm_m2": 22.1, "lowest_plasma_frequency_eV": 2.64, "highest_plasma_frequency_eV": 2.94, "resistivity_times_mean_free_path_along_best_axis_1e-16_ohm_m2": 21.1, "resistivity_times_mean_free_path_along_worst_axis_1e-16_ohm_m2": 24.6}, "structure": {"origin_choice": 2, "cell": {"a": 11.716, "c": 7.57}, "sites": [["La", "4a", 0, 0.75, 0.125], ["Mg", "4b", 0, 0.25, 0.375], ["Mg", "32i", 0.1226, 0.0519, 0.1911], ["Pd", "8d", 0, 0, 0.5]], "relaxed_in": "r²SCAN", "starting_structure": "a calculated one from the Alexandria database"}, "ground_state": {"method": "r²SCAN", "program": "dft", "energy_above_hull_meV_per_atom": 27, "magnetic_order": "none"}, "notes_on_the_results": {"notes": ["The plasma frequency is 2.94 eV in the ab plane and 2.64 along c, with a root mean square of 2.85. On their own k-mesh, these sums have 0.64 states per eV and atom at the Fermi level.", "The resistivity times λ is 21.1 × 10⁻¹⁶ Ω m² in the ab plane and 24.6 along c, with a harmonic mean of 22.1."]}, "run_times": {"this_property": ["r²SCAN single point with band energies, 12 runs (24 atoms, 96 k-points): from 15 s (bands at 26 k-points) to 1.7 min (bands at 940 k-points) on 16 vCPUs (AMD EPYC), summing to 11 min.", "BoltzTraP2, band interpolation and Boltzmann transport, 6 runs (24 atoms, 10 bands): from 3 s (26 irreducible k-points) to 27 s (1,881 irreducible k-points) on 4 vCPUs (Intel Xeon), summing to 47 s.", "Together these used 2.9 vCPU-hours."]}}